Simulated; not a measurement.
{"material": "amorphous SiO₂/largely crystalline HfO₂ with an oxide layer of Eu", "family": "dipole layers between amorphous silica and largely crystalline hafnia", "design": {"dopant": "Eu", "codopant": null, "share": 50}, "added_cations_1e14_per_cm2": {"Eu": 7.26}, "method": "Learned potentials made this structure. NEP89 quenched the two films, and PET-MAD relaxed them, and then, with every mass set to 25 u, melted the middle of the stack at 5000 K, held it at 3200 K for 4.5 ps, cooled it to 1400 K in 9 ps and then to 100 K, and relaxed it. r²SCAN in VASP at 420 eV (PAW, Γ point, dipole correction) then relaxed it for up to 12 steps, towards 0.12 eV/Å. Atoms tagged 0 stayed where the potentials put them, and those tagged 2 moved as one body. A threshold shift is the vacuum step of a blank, which is the same stack with a layer of HfO₂, less this stack's. The learned potential is poor for open 4f shells, so it melted Y in place of Eu, and only the DFT relaxation tells the two apart. There Eu is trivalent, with its 4f electrons held in the core, so their levels are left out of the gap. Our DFT code has no PAW file of Eu, Gd or Yb with 4f in the core, so VASP calculated these cells. The undoped ones are our DFT code's.", "check_against_measurements": "This method missed its check: for six elements, differences between mean shifts were 0.32 V off, where 0.25 was allowed and predicting no change gives 0.44. That supports a large change's direction, and not its size. The other quantities are unchecked. No measured shift was compared for Eu.", "limits": "There is no silicon channel, gate metal or fixed charge, and the layer was put at the interface by hand. The potentials have no explicit long-range electrostatics. PET-MAD's energies favour large dipoles more than r²SCAN's do, so it probably exaggerates differences between layers. The slab's free faces can set its gap. The melt's height is fixed by an assumed volume for each oxide, which the added thickness mostly repeats.", "note": "This is one small glass. Its step scatters from glass to glass by 0.6 to 1.2 V, depending on the layer, so only the mean of many is a prediction. A state's shares are of its weight inside VASP's PAW spheres, and another division would give other shares.", "zero_of_the_shifts": "The blank only adds HfO₂ to HfO₂, which should shift nothing, yet its vacuum step lies 0.26 ± 0.05 V from that of the stack with no layer, for an unknown cause. So the zero of these shifts is unsure by about that much, and those from the blank were mostly more negative than the measured ones.", "threshold_shift_of_all_cells_V": {"mean": -0.406, "standard_error": 0.071, "cells": 128, "mean_from_the_stack_with_no_layer": -0.141}, "r2SCAN": {"vacuum_step_hafnia_less_silica_eV": 0.635, "slab_gap_eV": 3.301, "highest_filled_state_shares": {"O": 0.92, "Si": 0.0, "Hf": 0.08, "Eu": 0.0}, "lowest_empty_state_shares": {"O": 0.55, "Si": 0.29, "Hf": 0.03, "Eu": 0.13}, "threshold_shift_V": -1.633, "largest_force_left_eV_per_angstrom": 0.684, "dopants": {"Eu": {"effective_coordination_number": 5.59, "oxygen_bond_angstrom": 2.327, "share_of_its_oxygens_on_Si": 0.28, "share_of_its_oxygens_on_Hf": 0.78}}, "Si_O_Si_bridges": 44, "oxygens_on_one_Si": 8, "O_O_bonds": 0}, "structure_from_the_learned_potentials": {"cell_angstrom": [10.5, 10.5, 29.0], "elements": "O O Si Si Si Si O Si O O O Si O O O O O O O O Si Si Si Si O O O O O O O Si O O O O O O Si O Si O O O Si Si Si Si O O Si Si Si O O O Si O O O O O O Si Si Si O O O O O O Hf O O O Hf O Hf O O Hf Hf O Hf O O O O Hf O Hf Hf O O O O O O O O O O O O O O O O Hf O O Hf Hf O Hf O O O O Hf Hf Hf O Hf Hf Hf Hf O O O O O O Hf O O O O Hf Hf O O Hf Eu Eu O Eu O Eu O O Eu O Eu O Eu O Eu O O O O O", "tags": "01000011111001110101001001000010001001101101101111101111101100010011000011211122222122212221112211222121211111121222211212121221121122211211212111111111111111111111", "positions_angstrom": [[1.488, 1.186, 6.943], [3.72, 1.585, 9.675], [5.208, 3.607, 6.287], [2.001, 6.512, 8.508], [0.108, 1.765, 7.637], [2.524, 10.424, 6.717], [8.332, 3.056, 11.678], [9.082, 2.13, 12.799], [2.714, 3.373, 11.215], [4.246, 1.567, 12.282], [9.107, 0.726, 16.305], [10.142, 4.735, 7.937], [2.964, 9.984, 8.236], [9.102, 7.612, 10.007], [4.349, 9.701, 10.461], [9.821, 1.147, 11.748], [0.076, 7.246, 5.143], [8.32, 7.612, 12.541], [6.92, 10.474, 6.155], [4.134, 9.785, 13.391], [5.449, 0.636, 6.489], [6.545, 5.991, 6.428], [3.754, 4.594, 11.462], [3.738, 6.014, 6.152], [5.057, 3.62, 7.903], [6.779, 4.106, 9.978], [7.717, 6.801, 5.673], [5.443, 2.107, 5.81], [2.614, 6.814, 5.319], [1.752, 9.341, 5.785], [2.168, 7.192, 9.93], [5.653, 4.68, 8.966], [9.348, 0.839, 7.128], [1.266, 7.563, 7.512], [7.612, 9.537, 10.94], [9.539, 5.99, 7.117], [3.376, 6.123, 7.737], [2.715, 8.304, 12.149], [8.288, 4.177, 10.524], [9.103, 8.836, 6.258], [4.221, 9.03, 11.963], [0.278, 1.778, 9.252], [10.342, 3.314, 7.157], [7.404, 0.216, 18.161], [4.548, 4.134, 14.271], [9.23, 7.217, 6.072], [3.143, 1.8, 11.174], [7.111, 8.682, 12.244], [4.475, 5.075, 10.074], [9.209, 4.278, 9.199], [0.301, 0.799, 10.55], [4.172, 0.146, 9.114], [1.948, 7.032, 11.5], [5.124, 5.497, 14.981], [8.792, 5.421, 11.43], [0.38, 6.975, 11.954], [9.314, 6.915, 11.452], [7.96, 9.428, 8.352], [1.795, 0.817, 11.225], [10.156, 9.909, 9.959], [6.523, 4.466, 5.861], [3.907, 4.44, 5.724], [3.986, 0.092, 5.97], [8.705, 9.186, 9.774], [1.427, 7.761, 5.895], [8.323, 10.082, 6.926], [4.823, 4.325, 12.655], [2.686, 5.713, 12.047], [5.176, 6.732, 5.962], [1.083, 5.178, 8.548], [6.45, 5.825, 8.079], [5.37, 0.556, 8.109], [9.266, 10.059, 18.484], [2.52, 2.795, 19.016], [7.58, 4.416, 22.034], [5.004, 2.526, 18.208], [6.17, 9.36, 17.231], [9.821, 2.945, 18.943], [7.581, 8.197, 23.413], [0.586, 6.95, 21.832], [4.081, 4.422, 22.044], [5.831, 5.533, 22.318], [4.079, 8.2, 23.419], [0.091, 0.296, 14.111], [5.831, 0.289, 22.326], [0.581, 4.421, 22.044], [9.33, 1.651, 23.806], [5.708, 0.342, 20.318], [2.33, 1.656, 23.813], [4.08, 2.952, 23.437], [5.831, 1.653, 23.804], [0.542, 7.301, 16.32], [7.623, 6.949, 19.705], [2.197, 5.716, 20.246], [2.331, 9.348, 23.85], [2.33, 4.101, 23.857], [7.79, 3.949, 16.448], [4.135, 10.146, 18.192], [9.327, 4.096, 23.855], [0.583, 9.675, 22.034], [4.073, 1.703, 21.85], [7.796, 6.126, 17.936], [2.329, 6.906, 23.797], [2.36, 0.422, 20.115], [7.579, 1.698, 21.848], [9.685, 0.446, 20.154], [10.143, 2.908, 13.808], [5.905, 0.347, 15.906], [5.639, 5.948, 20.181], [3.807, 6.594, 16.304], [2.12, 0.919, 15.691], [4.069, 6.951, 21.833], [8.811, 9.843, 14.828], [0.582, 8.198, 23.418], [5.833, 9.344, 23.845], [2.331, 0.294, 22.331], [7.581, 9.671, 22.027], [2.318, 8.349, 19.694], [0.332, 8.607, 17.95], [4.079, 9.676, 22.034], [2.136, 9.672, 18.189], [0.58, 2.951, 23.438], [4.221, 1.226, 19.597], [9.332, 6.901, 23.786], [0.706, 1.88, 19.707], [9.331, 5.532, 22.318], [2.33, 5.538, 22.322], [4.376, 7.78, 19.92], [6.144, 8.342, 19.144], [5.834, 4.098, 23.856], [5.534, 7.65, 16.291], [9.4, 5.802, 20.133], [5.829, 6.904, 23.784], [0.582, 1.703, 21.851], [7.58, 2.949, 23.434], [0.693, 6.062, 17.977], [9.05, 8.347, 19.593], [9.329, 9.342, 23.843], [0.688, 0.651, 17.998], [0.224, 1.651, 15.574], [9.332, 0.288, 22.327], [3.905, 6.833, 18.315], [7.579, 6.945, 21.83], [0.581, 7.065, 19.701], [5.69, 0.94, 13.786], [7.303, 6.113, 15.901], [2.019, 6.439, 15.204], [3.789, 4.692, 19.203], [2.96, 3.853, 14.503], [0.907, 4.684, 14.439], [2.475, 8.571, 16.41], [0.846, 3.448, 16.243], [3.153, 2.745, 16.6], [9.746, 5.889, 15.612], [1.987, 9.645, 14.405], [5.598, 8.112, 11.988], [6.815, 2.112, 16.949], [3.589, 4.758, 17.058], [9.535, 4.61, 17.738], [7.992, 8.722, 16.334], [10.402, 8.552, 14.904], [5.22, 2.821, 15.01], [7.997, 1.37, 13.731], [7.11, 9.524, 13.605]]}, "structure_after_r2SCAN": {"cell_angstrom": [10.5, 10.5, 29.0], "elements": "O O Si Si Si Si O Si O O O Si O O O O O O O O Si Si Si Si O O O O O O O Si O O O O O O Si O Si O O O Si Si Si Si O O Si Si Si O O O Si O O O O O O Si Si Si O O O O O O Hf O O O Hf O Hf O O Hf Hf O Hf O O O O Hf O Hf Hf O O O O O O O O O O O O O O O O Hf O O Hf Hf O Hf O O O O Hf Hf Hf O Hf Hf Hf Hf O O O O O O Hf O O O O Hf Hf O O Hf Eu Eu O Eu O Eu O O Eu O Eu O Eu O Eu O O O O O", "tags": "01000011111001110101001001000010001001101101101111101111101100010011000011211122222122212221112211222121211111121222211212121221121122211211212111111111111111111111", "positions_angstrom": [[1.488, 1.186, 6.943], [3.872, 1.523, 9.919], [5.208, 3.607, 6.287], [2.001, 6.512, 8.508], [0.108, 1.765, 7.637], [2.524, 10.424, 6.717], [8.328, 2.957, 11.442], [9.21, 2.346, 12.7], [2.686, 3.372, 11.093], [3.612, 1.544, 12.742], [9.182, 1.201, 16.145], [10.142, 4.735, 7.937], [2.964, 9.984, 8.236], [9.15, 7.577, 10.001], [4.497, 9.584, 10.34], [9.862, 1.113, 11.797], [0.076, 7.246, 5.143], [8.386, 7.572, 12.561], [6.92, 10.474, 6.155], [4.523, 9.785, 13.193], [5.449, 0.636, 6.489], [6.545, 5.991, 6.428], [3.731, 4.598, 11.308], [3.738, 6.014, 6.152], [5.057, 3.62, 7.903], [6.741, 4.172, 10.01], [7.717, 6.801, 5.673], [5.443, 2.107, 5.81], [2.614, 6.814, 5.319], [1.752, 9.341, 5.785], [2.166, 7.239, 9.897], [5.653, 4.68, 8.966], [9.348, 0.839, 7.128], [1.266, 7.563, 7.512], [7.702, 9.534, 10.91], [9.539, 5.99, 7.117], [3.376, 6.123, 7.737], [2.913, 8.306, 12.076], [8.278, 4.224, 10.476], [9.103, 8.836, 6.258], [4.448, 8.931, 11.851], [0.23, 1.801, 9.253], [10.342, 3.314, 7.157], [7.528, 0.6, 17.863], [4.802, 4.47, 13.96], [9.23, 7.217, 6.072], [3.004, 1.785, 11.285], [7.251, 8.717, 12.25], [4.39, 5.12, 9.921], [9.141, 4.31, 9.125], [0.24, 0.777, 10.518], [4.172, 0.146, 9.114], [2.026, 7.095, 11.48], [5.33, 5.928, 14.445], [8.908, 5.389, 11.418], [0.457, 7.021, 11.934], [9.382, 6.902, 11.464], [7.96, 9.428, 8.352], [1.75, 0.713, 11.12], [10.166, 9.897, 9.886], [6.523, 4.466, 5.861], [3.907, 4.44, 5.724], [3.986, 0.092, 5.97], [8.737, 9.141, 9.741], [1.427, 7.761, 5.895], [8.323, 10.082, 6.926], [4.964, 4.315, 12.314], [2.681, 5.7, 11.947], [5.176, 6.732, 5.962], [1.083, 5.178, 8.548], [6.45, 5.825, 8.079], [5.37, 0.556, 8.109], [9.4, 10.508, 18.097], [2.675, 3.293, 18.601], [7.743, 5.006, 21.554], [5.213, 2.968, 17.864], [6.338, 9.756, 16.945], [10.01, 3.21, 18.143], [7.744, 8.787, 22.932], [0.748, 7.54, 21.351], [4.243, 5.012, 21.563], [5.994, 6.123, 21.837], [4.242, 8.79, 22.938], [0.38, 1.019, 14.224], [5.994, 0.878, 21.845], [0.743, 5.011, 21.563], [9.493, 2.241, 23.325], [5.896, 0.905, 19.87], [2.492, 2.246, 23.332], [4.243, 3.542, 22.956], [5.994, 2.243, 23.323], [0.775, 7.792, 15.777], [7.766, 7.402, 19.258], [2.348, 6.286, 19.791], [2.494, 9.938, 23.369], [2.493, 4.69, 23.376], [7.987, 4.47, 16.047], [4.35, 10.355, 18.008], [9.49, 4.686, 23.374], [0.746, 10.265, 21.553], [4.236, 2.293, 21.37], [7.933, 6.69, 17.456], [2.492, 7.496, 23.316], [2.474, 0.974, 19.675], [7.742, 2.288, 21.368], [9.826, 0.982, 19.734], [10.17, 3.419, 13.404], [5.883, 0.759, 15.678], [5.876, 6.453, 19.743], [4.041, 7.081, 15.86], [2.436, 1.162, 15.872], [4.231, 7.541, 21.352], [9.075, 10.318, 14.612], [0.745, 8.788, 22.937], [5.995, 9.934, 23.364], [2.493, 0.884, 21.85], [7.743, 10.261, 21.546], [2.393, 8.91, 19.188], [0.5, 9.21, 17.31], [4.242, 10.265, 21.553], [2.32, 10.19, 17.574], [0.743, 3.541, 22.957], [4.361, 1.71, 19.213], [9.494, 7.491, 23.305], [0.873, 2.382, 19.298], [9.493, 6.122, 21.837], [2.493, 6.128, 21.841], [4.463, 8.471, 19.423], [6.351, 8.818, 18.783], [5.996, 4.688, 23.375], [5.775, 8.11, 15.832], [9.565, 6.273, 19.644], [5.992, 7.494, 23.303], [0.745, 2.293, 21.37], [7.743, 3.539, 22.953], [0.918, 6.684, 17.507], [9.314, 8.771, 19.13], [9.492, 9.931, 23.362], [0.805, 1.105, 17.67], [0.475, 2.055, 15.881], [9.495, 0.878, 21.846], [4.094, 7.427, 17.871], [7.742, 7.535, 21.349], [0.754, 7.657, 19.235], [5.817, 1.165, 13.593], [7.55, 6.563, 15.331], [2.26, 6.836, 14.782], [4.034, 5.26, 18.85], [3.222, 4.185, 14.204], [1.116, 5.019, 14.013], [2.714, 9.006, 15.919], [1.142, 3.905, 15.918], [3.508, 3.193, 16.284], [9.986, 6.361, 15.167], [2.268, 10.326, 14.002], [5.81, 8.011, 11.918], [7.106, 2.551, 16.614], [3.956, 5.278, 16.645], [9.716, 5.205, 17.384], [8.255, 9.25, 16.077], [10.649, 9.042, 14.298], [5.52, 3.219, 14.722], [8.142, 1.628, 13.688], [7.346, 9.726, 13.481]]}, "run_times": ["melt and quench of 2 cells with the learned potential PET-MAD, 64 runs (164 atoms): 2,331 to 5,099 s each on 4 vCPUs (AMD EPYC, Intel Xeon).", "r²SCAN relaxation in VASP, 128 runs (164 atoms): 930 to 4,250 s each on 16 vCPUs (AMD EPYC, Intel Xeon).", "HSE06 single point in VASP, 4 runs (164 atoms): 1,273 to 1,551 s each on 16 vCPUs (AMD EPYC)."]}